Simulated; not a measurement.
{"formula": "La2CuN2F2", "space_group": "I4/mmm", "property": "electric field gradients and quadrupole couplings", "method": {"name": "r²SCAN", "program": "dft", "known_error": "In our tests on 74 crystals, 83 quadrupole couplings of various elements lay typically 10% from the measured ones, and within 25% four times in five, though small ones can be far off."}, "notes": ["The gradients are for atoms at rest. Vzz is the tensor's principal value of largest size. A coupling is the size of eQVzz/h, for the isotope's tabulated quadrupole moment Q (Stone, IAEA, INDC(NDS)-0833, 2021)."], "caution": "Some of these results are doubtful; see the notes after them.", "values": {"sites": {"La": {"Vzz_1e21_V_per_m2": -2.74, "asymmetry": 0.0, "isotope": "139La", "quadrupole_coupling_size_MHz": 13.6, "highest_NQR_line_MHz": 2.92}, "Cu": {"Vzz_1e21_V_per_m2": 6.18, "asymmetry": 0.0, "Vzz_axis": "along c", "isotope": "63Cu", "quadrupole_coupling_size_MHz": 32.9, "highest_NQR_line_MHz": 16.4}, "N": {"Vzz_1e21_V_per_m2": 6.42, "asymmetry": 0.43, "isotope": "14N", "quadrupole_coupling_size_MHz": 3.17, "highest_NQR_line_MHz": 2.72}, "F": {"Vzz_1e21_V_per_m2": 0.9, "asymmetry": 0.0}}}, "structure": {"cell": {"a": 4.007, "c": 13.002}, "sites": [["La", "4e", 0, 0, 0.3767], ["Cu", "2a", 0, 0, 0], ["N", "4c", 0, 0.5, 0], ["F", "4d", 0, 0.5, 0.25]], "relaxed_in": "r²SCAN", "starting_structure": "a calculated one from the Materials Project"}, "ground_state": {"method": "r²SCAN", "program": "dft", "energy_above_hull_meV_per_atom": 128, "magnetic_order": "none"}, "notes_on_the_results": {"notes": ["At Cu, a coarser mesh of k-points changes the gradient by 6%.", "By Löwdin's projections, Cu's d orbitals hold 9.46 electrons, and dxy + dx²−y² − (dxz + dyz)/2 − dz² is −0.25, with z along the axis of Vzz. These counts move charge from anions to cations, so they compare only between sites with like neighbours, and to about 0.03 electron. A positive imbalance makes Vzz more positive, but uneven p orbitals, which aren't counted, often outweigh it.", "At La, N and F, a coarser mesh of k-points may change the gradient by up to a quarter, or by 0.04 × 10²¹ V/m² where it is small."]}, "run_times": {"this_property": ["r²SCAN single point with electric field gradients (7 atoms, 4,000 k-points): 13 s on 16 vCPUs (AMD EPYC).", "r²SCAN single point with electric field gradients (7 atoms, 1,944 k-points): 21 s on 4 vCPUs (AMD EPYC).", "r²SCAN single point (7 atoms, 864 k-points): 15 s on 4 vCPUs (AMD EPYC).", "Together these used 5.9 vCPU-minutes."]}}